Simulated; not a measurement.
{"formula": "C17H16N2S", "space_group": "P-1", "property": "effective masses", "method": {"name": "r²SCAN+rVV10 without spin–orbit coupling or phonons, as the bare bands' conductivity masses, averaged over each edge's carriers at 300 K", "program": "The DFT code and BoltzTraP2 26.3.1"}, "notes": ["A carrier's mass is the harmonic mean over directions.", "The distance to the next band is the least at one k-point, among the states within 0.1 eV of the edge.", "Values are capped at 50 mₑ. A heavier mass is only rough, and the interpolation's noise can make it far too light.", "Coordinates of k are in the reciprocal axes of the conventional cell."], "caution": "The crystal's structure or ground state is in some doubt; see the notes after the results.", "values": {"electron_mass_mₑ": 4.4, "electron_masses_by_direction_mₑ": {"at 6° from [01−1]": 1.6, "at 23° from [1−1−1]": 27, "at 10° from [111]": "over 50"}, "electron_density_of_states_mass_mₑ": 7.9, "effective_density_of_conduction_states_at_300_K_per_cm3": 5.6e+20, "conduction_bottom_at": "Γ", "distance_to_the_next_conduction_band_eV": 0.03, "hole_mass_mₑ": 5.0, "hole_masses_by_direction_mₑ": {"at 14° from [01−1]": 1.9, "at 13° from [011]": 14, "normal to the bc plane": "over 50"}, "hole_density_of_states_mass_mₑ": 8.1, "effective_density_of_valence_states_at_300_K_per_cm3": 5.7e+20, "valence_top_at": "zone-boundary point k = (0.5, 0.5, 0.5)", "distance_to_the_next_valence_band_eV": 0.06}, "structure": {"cell": {"a": 8.131, "b": 9.401, "c": 9.648, "alpha": 88.47, "beta": 71.62, "gamma": 84.77}, "sites": [["C", "2i", 0.0044, 0.3809, 0.3648], ["C", "2i", 0.0225, 0.3237, 0.8886], ["C", "2i", 0.0448, 0.4831, 0.26], ["C", "2i", 0.0796, 0.1669, 0.5002], ["C", "2i", 0.0792, 0.4173, 0.775], ["C", "2i", 0.079, 0.1366, 0.0518], ["C", "2i", 0.0921, 0.8391, 0.8507], ["C", "2i", 0.1223, 0.2731, 0.3955], ["C", "2i", 0.1361, 0.2178, 0.9259], ["C", "2i", 0.1844, 0.0241, 0.0899], ["C", "2i", 0.2227, 0.0709, 0.5003], ["C", "2i", 0.2688, 0.4161, 0.6901], ["C", "2i", 0.3178, 0.1928, 0.8243], ["C", "2i", 0.374, 0.1047, 0.3972], ["C", "2i", 0.3917, 0.3343, 0.7628], ["C", "2i", 0.4102, 0.4218, 0.8874], ["C", "2i", 0.4292, 0.6943, 0.3507], ["H", "2i", 0.0514, 0.8398, 0.4264], ["H", "2i", 0.1146, 0.6693, 0.0483], ["H", "2i", 0.1303, 0.6256, 0.5693], ["H", "2i", 0.1804, 0.4902, 0.1962], ["H", "2i", 0.2155, 0.9796, 0.5721], ["H", "2i", 0.2883, 0.3687, 0.5825], ["H", "2i", 0.2848, 0.4452, 0.9713], ["H", "2i", 0.3048, 0.526, 0.6694], ["H", "2i", 0.312, 0.1277, 0.7335], ["H", "2i", 0.34, 0.754, 0.3019], ["H", "2i", 0.3776, 0.5922, 0.391], ["H", "2i", 0.4035, 0.1327, 0.8766], ["H", "2i", 0.4357, 0.7544, 0.4442], ["H", "2i", 0.462, 0.5233, 0.8467], ["H", "2i", 0.5029, 0.0511, 0.3721], ["H", "2i", 0.4982, 0.3627, 0.9381], ["N", "2i", 0.2321, 0.8183, 0.7704], ["N", "2i", 0.2667, 0.9293, 0.122], ["S", "2i", 0.3432, 0.2524, 0.299]], "relaxed_in": "r²SCAN+rVV10", "starting_structure": "a measured one from the Crystallography Open Database"}, "ground_state": {"method": "r²SCAN+rVV10", "program": "dft", "energy_above_hull_meV_per_atom": 220, "magnetic_order": "none"}, "notes_on_the_results": {"notes": ["Electrons, whose edge lies at Γ: 1.57 mₑ at 6° from [01−1], 27.3 at 23° from [1−1−1] and 79 at 10° from [111], with a harmonic mean of 4.38. Their density-of-states mass, with all bands and valleys, is 7.91 mₑ. At the edge's own wavevector, the next band lies 0.20 eV higher. Among the states within 0.1 eV of the edge, that vertical distance falls to about 0.03 eV.", "Holes, whose edge lies at the zone-boundary point k = (0.5, 0.5, 0.5): 1.91 mₑ at 14° from [01−1], 14.1 at 13° from [011] and 170 normal to the bc plane, with a harmonic mean of 4.99. Their density-of-states mass, with all bands and valleys, is 8.05 mₑ. At the edge's own wavevector, the next band lies 0.38 eV lower. Among the states within 0.1 eV of the edge, that vertical distance falls to about 0.06 eV.", "The remaining notes are on the crystal's structure and ground state.", "In our tests on crystals of molecules, so narrow a gap in r²SCAN+rVV10 was typically 25 to 40% narrower than HSE06's, which may itself be too narrow."], "on_the_method": {"known_error": "We have no test on crystals of molecules or on bands as narrow as its electrons' and holes', whose masses depend strongly on the functional, and whose real carriers often hop as small polarons."}}, "run_times": {"this_property": ["r²SCAN+rVV10 single point with band energies, 6 runs (72 atoms, 3×3×3 k-mesh): from 14 s (bands at 1 k-point) to 90 s (bands at 320 k-points) on 16 vCPUs, summing to 5.5 min.", "BoltzTraP2, band interpolation and Boltzmann transport (72 atoms, 4 bands, 570 irreducible k-points): 6 s on 4 vCPUs (AMD EPYC).", "Together these used 88 vCPU-minutes."]}}